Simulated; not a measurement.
{"formula": "Cu2HfTe2Se", "space_group": "C2/m", "property": "band gap", "method": {"name": "HSE06, without phonons or spin–orbit coupling, but for the values that name the coupling", "program": "dft", "known_error": "In our tests on nine compounds of Cu with an early transition metal, HSE06 was usually too wide, by 0.3 eV on average, and in two such oxides of Ag it was within 0.25."}, "notes": ["HSE06's band edges were sought on its k-mesh, at points where the ground state's bands lie at or near their edges, and where its own levels pointed to a narrower gap. So a place that symmetry doesn't fix is usually taken from those bands, and is only rough.", "The change that spin–orbit coupling makes to the gap is from HSE06 made self-consistent with it.", "Coordinates of k are in the reciprocal axes of the conventional cell.", "The remaining notes are on the crystal's structure and ground state.", "The ground state's two gaps alone don't show whether spin–orbit coupling has inverted the bands."], "structure": {"cell": {"a": 20.429, "b": 4.021, "c": 7.226, "beta": 101.54}, "sites": [["Cu", "4i", 0.0511, 0, 0.1441], ["Cu", "4i", 0.2857, 0, 0.5787], ["Hf", "4i", 0.3557, 0, 0.9602], ["Te", "4i", 0.0741, 0, 0.8012], ["Te", "4i", 0.25, 0, 0.2158], ["Se", "4i", 0.4075, 0, 0.6716]], "relaxed_in": "r²SCAN", "starting_structure": "a calculated one from the Open Quantum Materials Database"}, "values": {"band_gap_eV": 0.48, "gap_type": "indirect", "valence_top_at": "Γ", "conduction_bottom_at": "zone-boundary point k = (0, 0, 0.5)", "least_direct_gap_eV": 0.82, "least_direct_gap_at": "near k = (0.49, 0, 0.03)", "band_gap_with_spin_orbit_eV": 0.37, "least_direct_gap_with_spin_orbit_eV": 0.73}, "ground_state": {"method": "r²SCAN", "program": "dft", "energy_above_hull_meV_per_atom": 32, "band_gap_eV": 0.13, "band_gap_with_spin_orbit_eV": 0.06, "magnetic_order": "none"}, "run_times": {"this_property": ["HSE06 single point with band energies, 9 runs (12 atoms): from 19 s (15 k-points, bands at 10 k-points) to 73 s (80 k-points, bands at 10 k-points) on 16 vCPUs (AMD EPYC), summing to 5.7 min.", "HSE06 single point, 3 runs (12 atoms): from 14 s (15 k-points) to 50 s (80 k-points) on 16 vCPUs (AMD EPYC), summing to 87 s.", "HSE06+SOC single point with band energies, 3 runs (12 atoms, 36 k-points): from 2.4 min (bands at 2 k-points) to 3.9 min (bands at 11 k-points) on 32 vCPUs (AMD EPYC), summing to 9.3 min.", "Together these used 6.9 vCPU-hours."]}}